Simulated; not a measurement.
{"formula": "FeRh2Se4", "space_group": "C2/m", "property": "effective masses", "method": {"name": "HSE06 without spin–orbit coupling or phonons, as the bare bands' conductivity masses, averaged over each edge's carriers at 300 K", "program": "dft"}, "notes": ["The masses are averaged over any magnetic domains, with the moments held in their order, which a real crystal may have lost at 300 K.", "Holes at 300 K, from the DFT code's levels in HSE06, without spin–orbit coupling, which isn't set up here for magnets. The sums are on a k-mesh of 3,920 points, which is filled where there are carriers. HSE06's levels were found at 455 distinct points, and give a gap of 0.60 eV.", "HSE06 can open a false gap in a magnetic chalcogenide, pnictide or intermetallic compound of V, Cr, Fe, Co or Ni that is really a metal, or make a real gap far too wide: in one of our tests three times the measured one.", "The remaining notes are on the crystal's structure and ground state.", "A non-collinear magnetic order, of which none was calculated, may be lower.", "r²SCAN's large moments can open a gap in a chalcogenide or pnictide of Fe, Co or Ni that is really a metal, as FeSe is, though a real gap may also be over twice as wide.", "r²SCAN can choose the wrong magnetic order, or give one to a crystal that really has none."], "caution": "Some of these results are doubtful; see the notes after them.", "values": {"electron_mass_mₑ": 0.39, "electron_mass_in_the_lightest_direction_mₑ": 0.22, "electron_mass_in_the_heaviest_direction_mₑ": 0.73, "electron_density_of_states_mass_mₑ": 0.9, "effective_density_of_conduction_states_at_300_K_per_cm3": 2.1e+19, "hole_mass_mₑ": 0.77, "hole_mass_in_the_lightest_direction_mₑ": 0.47, "hole_mass_in_the_heaviest_direction_mₑ": 1.2, "hole_density_of_states_mass_mₑ": 1.6, "effective_density_of_valence_states_at_300_K_per_cm3": 5.3e+19}, "structure": {"cell": {"a": 12.927, "b": 3.718, "c": 6.472, "beta": 120.74}, "sites": [["Fe", "2a", 0, 0, 0], ["Rh", "4i", 0.2559, 0, 0.2649], ["Se", "4i", 0.1329, 0, 0.4599], ["Se", "4i", 0.3676, 0, 0.0354]], "relaxed_in": "r²SCAN", "starting_structure": "a calculated one from the Materials Project"}, "ground_state": {"method": "r²SCAN", "program": "dft", "energy_above_hull_meV_per_atom": 41, "magnetic_order": "antiferromagnetic"}, "notes_on_the_results": {"notes": ["Electrons at 300 K, from the DFT code's levels in HSE06, without spin–orbit coupling, which isn't set up here for magnets. The sums are on a k-mesh of 9,408 points, which is filled where there are carriers. HSE06's levels were found at 1,139 distinct points, and give a gap of 0.60 eV.", "Over all their valleys, the conductivity mass is 0.22 mₑ at 2° from c, 0.57 at 2° from the normal to the bc plane and 0.73 along b, with a harmonic mean of 0.39. The density-of-states mass is 0.90 mₑ, and so the complexity factor is 3.5, which is that mass over the conductivity mass's harmonic mean in all three directions, both unrounded, to the power 3/2. Among the calculated states within 0.1 eV of the edge and the valleys within 0.2 eV, the next band of its spin lies at least 0.36 eV higher at the same wavevector.", "HSE06 can misplace one valley against another by 0.1 eV. The assured values, the least that are left with any one moved that far, though none beyond 0.2 eV is moved towards the edge, are 0.52 mₑ for the density-of-states mass and 1.6 for the complexity factor. With such a move either way, of the farther valleys too, or with none, the conductivity mass is estimated at 0.18 to 0.38 mₑ in whichever direction is then lightest, and 0.46 to 1.01 in the heaviest.", "The magnetic cell is twice as large as the crystal's primitive cell. That folds the bands, so the next band can be the same one, brought from another wavevector.", "Over all their valleys, the conductivity mass is 0.47 mₑ at 19° from the normal to the bc plane, 1.14 along b and 1.17 at 19° from c, with a harmonic mean of 0.77. The density-of-states mass is 1.64 mₑ, and so the complexity factor is 3.1, which is that mass over the conductivity mass's harmonic mean in all three directions, both unrounded, to the power 3/2. Among the calculated states within 0.1 eV of the edge, the next band of its spin lies at least 0.30 eV lower at the same wavevector."], "on_the_method": {"known_error": "We have no test on magnets or on so narrow a gap, and in our tests on 15 crystals without moments and with gaps over 1 eV, HSE06's electron masses were typically 10% from the measured ones, while holes' are less sure."}}, "run_times": {"this_property": ["HSE06 single point with band energies, 211 runs (14 atoms, 30 k-points, spin-polarised): from 4.4 min (bands at 1 k-point) to 16 min (bands at 8 k-points) on 16 vCPUs, summing to 30 h.", "PBEsol+U single point, 2 runs (14 atoms, 12 k-points, spin-polarised): 21 to 26 s each on 4 vCPUs (Intel Xeon).", "PBEsol+U search for the lowest filling of the orbitals (14 atoms, 12 k-points, spin-polarised, light settings): 2.9 min on 4 vCPUs (Intel Xeon).", "HSE06 single point with band energies, with its SCF unconverged, 2 runs (14 atoms, 30 k-points, bands at 9 k-points, spin-polarised): 1.9 to 3.8 min each on 16 vCPUs (AMD EPYC).", "Together these used 478 vCPU-hours."]}}